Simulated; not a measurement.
{"formula": "CuGa3As2Se2", "space_group": "P-4m2", "property": "spin–orbit splittings at the band edges", "method": {"name": "r²SCAN with spin–orbit coupling", "program": "dft", "known_error": "In our tests on 11 semiconductors with no atom heavier than tellurium, r²SCAN's split-off energies were typically 5% under the measured ones (in Carrier and Wei, arXiv:cond-mat/0403409), while its gaps are usually too narrow, and its spin splittings have had only one test against measurement (Sakano et al., arXiv:1205.3005)."}, "notes": ["The bands, and so the gap, were made self-consistent with spin–orbit coupling, with no atom moved.", "The remaining notes are on the crystal's structure and ground state.", "r²SCAN puts Cu's and Ag's filled d levels too high, so such a compound's gap is typically 0.6 to 1.1 eV too narrow, and can close."], "caution": "Some of these results are doubtful; see the notes after them.", "values": {"r²SCAN_gap_without_the_coupling_eV": 0.3, "r²SCAN_gap_with_the_coupling_eV": 0.26, "valence_top_at": "Γ", "conduction_bottom_at": "Γ", "valence_split_off_energy_eV": 0.13, "valence_spin_splitting_meV": 0, "valence_spin_splitting_coefficient_α_eV_Å": 0.11, "conduction_spin_splitting_meV": 0, "conduction_spin_splitting_coefficient_α_eV_Å": 0.2}, "structure": {"cell": {"a": 3.976, "c": 11.281}, "sites": [["Cu", "1a", 0, 0, 0], ["Ga", "1d", 0, 0, 0.5], ["Ga", "2f", 0.5, 0.5, 0.2484], ["As", "2g", 0, 0.5, 0.3737], ["Se", "2g", 0, 0.5, 0.8801]], "relaxed_in": "r²SCAN", "starting_structure": "a calculated one, made by putting other elements into a structure from the Materials Project or the Crystallography Open Database and relaxing it with the learned potential PET-OMat"}, "ground_state": {"method": "r²SCAN", "program": "dft", "energy_above_hull_meV_per_atom": 9, "magnetic_order": "none"}, "notes_on_the_results": {"notes": ["r²SCAN's gap with the coupling, 0.26 eV, is well under HSE06's with spin–orbit coupling, 0.89, which can make the spin splittings many times too large.", "Without the coupling, the valence edge at Γ has three levels within 194 meV. With it, the second pair of levels there lies 49 meV lower than the first, and the third 257 meV lower. That fits one threefold level which the crystal field has split, with a split-off energy of 126 meV, though the levels' orbitals weren't examined.", "Without the coupling, the conduction edge isn't a threefold level that lies clear of the other bands, so it gets no split-off energy.", "Spins at the valence edge: the band's two branches lie within 1 meV of each other. Near Γ they part by 2αk, with a linear coefficient α of 0.11 eV Å across [0 0 1] and next to nothing along it. The two branches carry next to no spin. What they have is about 2% of a full spin, and its share on one axis, 50%, doesn't count.", "Spins at the conduction edge: the band's two branches lie within 1 meV of each other. Near Γ they part by 2αk, with a linear coefficient α of 0.20 eV Å across [0 0 1] and next to nothing along it. The spins turn the opposite way to k as k goes round the point, in Dresselhaus's pattern. Their component along any one axis makes up at most 50% of their squared length, with each direction of k weighted by its splitting squared."]}, "run_times": {"this_property": ["r²SCAN+SOC single point with band energies (8 atoms, 100 k-points, with a search for the band edges): 73 s on 16 vCPUs (AMD EPYC)."]}}